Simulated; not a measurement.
{"formula": "Ca3Pt3In", "space_group": "Cmcm", "property": "Bader charges", "method": {"name": "r²SCAN, with Bader's analysis of the density", "program": "our DFT code", "known_error": "In our tests on over 100 crystals, our DFT code's and VASP's mean charges of an element differed by 0.01 e in the median, and by about 0.3 e at most, in perchlorates, where our DFT code's match a calculation with all the electrons."}, "notes": ["Sites are numbered by element in the order of the structure's list, and are given only where an element's atoms differ by 0.05 e or more.", "A Bader charge is not an oxidation state: in a salt it's usually smaller, and in an alloy it also counts how the atoms share the space.", "Our own script averages the atoms' charges, and gives any maximum of the density on a bond between two like atoms of a non-metal or metalloid to those atoms.", "Electrons between the atoms, as in an electride, count as an atom's unless the density has a maximum there.", "The values leave out spin–orbit coupling."], "values": {"mean_charges_e": {"Ca": 1.39, "Pt": -1.46, "In": 0.23}, "charges_of_unlike_sites_e": {"Pt1": -1.55, "Pt2": -1.42}, "mean_basin_volumes_Å3": {"Ca": 14.2, "Pt": 31.5, "In": 23.6}}, "structure": {"cell": {"a": 4.392, "b": 10.428, "c": 14.028}, "sites": [["Ca", "4c", 0, 0.0142, 0.25], ["Ca", "8f", 0, 0.2956, 0.1073], ["Pt", "4c", 0, 0.7226, 0.25], ["Pt", "8f", 0, 0.4109, 0.5905], ["In", "4a", 0, 0, 0]], "relaxed_in": "r²SCAN", "starting_structure": "a calculated one from the Alexandria database"}, "ground_state": {"method": "r²SCAN", "program": "our DFT code", "energy_above_hull_meV_per_atom": 29, "magnetic_order": "none"}, "run_times": {"this_property": ["Our DFT code, r²SCAN single point with Bader charges (14 atoms, 288 k-points): 18 s on 16 vCPUs (AMD EPYC)."]}}